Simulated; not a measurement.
{"material": "R-3m LiPb(01-12) on Fm-3m Co₂FeAl(110)", "family": "joints between two conductors", "design": {"substrate": "Co2FeAl", "film": "LiPb", "fit": 1}, "method": "One abrupt interface between two stoichiometric slabs in vacuum, at 0 K, with the film strained to the substrate. Indices are on the axes of each space group's standard setting. Each crystal was relaxed beforehand in r²SCAN+rVV10 in VASP. The learned potential PET-MAD ranked its faces and endings, and with D3 chose the arrangement, and but for magnetic metals and some other magnets set the film's thinning and inner displacements and each slab's far face, which DFT holds as they are. r²SCAN+rVV10 in our DFT code (PAW, 480 eV, dipole correction) relaxed up to 6 Å on each side of the interface, and the same atoms of each slab alone, for up to three pairs of endings. The values are those of the pair with the highest work of separation less the cost of its two cuts, which is the potential's less what the bare slabs gain in DFT.", "check_against_measurements": {"summary": "The works were compared with published values for 30 pairs. The 6 pairs of solid elements, whose values rest on estimated surface energies, were 0.27 J/m² off (root mean square), but the 24 of a metal on a carbide, nitride or boride, mostly measured as liquid drops and then raised by 28% (the median by which the solid metals' calculated surface energies exceed their liquids' measured surface tensions), were 1.3 J/m² too high on average, and their differences hardly beat predicting none (1.15 against 1.26 J/m²). The work functions of 41 faces, nearly all of elements, were 0.31 eV off, and 0.11 eV too low on average. Works between other compounds, and the distance, are unchecked. About a fifth of the library was added after this comparison: most of its magnets, ordered alloys and semimetals, every crystal of over 24 atoms, and those with Pr, Nd or a noble gas.", "properties": {"work of separation": {"bar": "missed, with an error in a change of 1.18 J/m², against a bar of 0.45 and 1.44 for predicting no change", "least_change_taken_as_resolved": "1.45 J/m²"}, "contact potential": {"bar": "missed, with an error in a change of 0.41 eV, against a bar of 0.30 and 0.82 for predicting no change", "least_change_taken_as_resolved": "0.45 eV"}}}, "warnings": ["Nothing tests how far the two crystals would react in time, or whether this interface could be grown. Other faces, endings or oxygen contents can give very different values."], "substrate": {"formula": "Co2FeAl", "space_group": "Fm-3m", "lattice_lengths_A": [5.644, 5.644, 5.644], "face": "(110)", "cells_in_the_ending": 1, "outer_planes_before_relaxing": "Co₂FeAl, Co₂FeAl at 2.0 Å", "on_the_relaxed_bare_face": "each element's outermost atom lies at a depth of 0.0 Å for Al, 0.1 Å for Co and 0.1 Å for Fe", "bare_work_function_eV": 4.87}, "film": {"formula": "LiPb", "space_group": "R-3m", "lattice_lengths_A": [4.973, 4.973, 6.115], "face": "(01-12)", "cells_in_the_ending": 1, "outer_planes_before_relaxing": "LiPb, LiPb at 2.5 Å", "on_the_relaxed_bare_face": "each element's outermost atom lies at a depth of 0.0 Å for Li and 0.0 Å for Pb", "note": "The lattice lengths are the unstrained crystal's, and the bare levels the strained film's.", "bare_work_function_eV": 3.8}, "fit": "4 cells of LiPb(01-12) on 3 of Co₂FeAl(110), with [01-1-1] along [1-1-2], in 67.6 Å² and 112 atoms; the film is strained by −1.7% and −1.8% in the plane and +2.2% along its normal", "values": {"work_of_separation_J_per_m2": 1.85, "shortest_distance_across_A": 2.53, "contact_potential_eV": -1.07}, "standard_errors": {}, "definitions": {"work_of_separation_J_per_m2": "The energy to part the interface into two relaxed slabs, with the film still strained.", "shortest_distance_across_A": "The shortest distance between an atom of the substrate and one of the film.", "contact_potential_eV": "The film's work function less the substrate's, on the bare faces that join."}, "search": ["the learned potential PET-MAD, with D3's dispersion, relaxed 32 placings, and has a work of separation of 2.07 J/m² for this one", "Co₂FeAl ends, before relaxing and in one cell of its face, in Co₂FeAl, Co₂FeAl at 2.0 Å", "LiPb ends, before relaxing and in one cell of its face, in LiPb, LiPb at 2.5 Å", "the potential has no spin, and was given Ni in place of Co and Cr in place of Fe", "in the search, ferromagnetic Co₂FeAl kept its bulk's structure throughout"], "other_endings": [], "bonding": "shortest distance across 2.53 Å (Li–Co, the film's atom first); contacts within 1.17 times their covalent radii and 0.7 Å of both atoms' shortest: Li–Co 3.0 per nm² at 2.53 Å, Pb–Co 5.9 per nm² at 2.63–2.73 Å, Li–Al 3.0 per nm² at 2.81–2.83 Å, Li–Fe 3.0 per nm² at 2.85–2.87 Å, Pb–Fe 5.9 per nm² at 2.93–3.07 Å, Pb–Al 5.9 per nm² at 2.99–3.12 Å", "structure": {"cell_A": [[3.991, 5.644, 0.0], [-7.981, 5.644, 0.0], [0.0, 0.0, 35.84]], "symbols": "Co Co Fe Al Co Co Fe Al Co Co Fe Al Co Co Fe Al Co Co Fe Al Co Co Fe Al Co Co Fe Al Co Co Fe Al Co Co Fe Al Co Co Fe Al Co Co Fe Al Co Co Fe Al Co Co Fe Al Co Co Fe Al Co Co Fe Al Co Co Fe Al Co Co Fe Al Co Co Fe Al Li Pb Li Pb Li Pb Li Pb Li Pb Li Pb Li Pb Li Pb Li Pb Li Pb Li Pb Li Pb Li Pb Li Pb Li Pb Li Pb Li Pb Li Pb Li Pb Li Pb", "substrate_atoms": 72, "positions_from_the_learned_potential_A": [[-3.99, 9.88, 6.68], [-3.99, 7.05, 6.68], [-2.0, 8.47, 6.68], [-2.0, 5.64, 6.68], [-2.0, 7.05, 8.67], [-2.0, 9.88, 8.67], [-3.99, 5.64, 8.67], [-3.99, 8.47, 8.67], [-3.99, 9.88, 10.67], [-3.99, 7.05, 10.67], [-2.0, 8.47, 10.67], [-2.0, 5.64, 10.67], [-2.0, 7.05, 12.67], [-2.0, 9.88, 12.67], [-3.99, 5.64, 12.67], [-3.99, 8.47, 12.67], [-3.99, 9.88, 14.66], [-3.99, 7.05, 14.66], [-2.0, 8.47, 14.66], [-2.0, 5.64, 14.66], [-2.0, 7.05, 16.66], [-2.0, 9.88, 16.66], [-3.99, 5.64, 16.66], [-3.99, 8.47, 16.66], [-0.0, 4.23, 6.68], [-0.0, 1.41, 6.68], [2.0, 2.82, 6.68], [-5.99, 5.64, 6.68], [-5.99, 7.05, 8.67], [2.0, 4.23, 8.67], [0.0, 0.0, 8.67], [-0.0, 2.82, 8.67], [0.0, 4.23, 10.67], [-0.0, 1.41, 10.67], [-5.99, 8.47, 10.67], [-5.99, 5.64, 10.67], [-5.99, 7.05, 12.67], [2.0, 4.23, 12.67], [0.0, 0.0, 12.67], [-0.0, 2.82, 12.67], [0.0, 4.23, 14.66], [-0.0, 1.41, 14.66], [2.0, 2.82, 14.66], [-5.99, 5.64, 14.66], [-5.99, 7.05, 16.66], [2.0, 4.23, 16.66], [0.0, 0.0, 16.66], [-0.0, 2.82, 16.66], [-3.99, 4.23, 6.68], [0.0, 7.05, 6.68], [-2.0, 2.82, 6.68], [2.0, 5.64, 6.68], [2.0, 7.05, 8.67], [-2.0, 4.23, 8.67], [-0.0, 5.64, 8.67], [-0.0, 8.47, 8.67], [-3.99, 4.23, 10.67], [0.0, 7.05, 10.67], [-2.0, 2.82, 10.67], [2.0, 5.64, 10.67], [2.0, 7.05, 12.67], [-2.0, 4.23, 12.67], [-0.0, 5.64, 12.67], [0.0, 8.47, 12.67], [-3.99, 4.23, 14.66], [0.0, 7.05, 14.66], [-2.0, 2.82, 14.66], [2.0, 5.64, 14.66], [2.0, 7.05, 16.66], [-2.0, 4.23, 16.66], [-0.0, 5.64, 16.66], [-0.0, 8.47, 16.66], [-4.12, 4.29, 29.16], [-1.13, 4.29, 29.15], [-2.13, 2.88, 26.59], [-3.12, 5.7, 26.68], [-4.12, 4.28, 24.11], [-1.12, 4.28, 24.11], [-2.12, 2.88, 21.48], [-3.11, 5.71, 21.67], [-4.12, 4.19, 19.11], [-1.13, 4.43, 19.09], [-0.13, 1.47, 29.16], [-5.12, 7.11, 29.15], [-6.12, 5.7, 26.59], [0.87, 2.88, 26.68], [-0.13, 1.46, 24.11], [-5.12, 7.1, 24.11], [-6.11, 5.67, 21.59], [0.87, 2.84, 21.69], [-0.16, 1.48, 19.14], [-5.02, 6.91, 19.07], [-2.13, 7.11, 29.16], [0.86, 7.11, 29.15], [-0.13, 5.7, 26.59], [-1.13, 8.52, 26.68], [-2.12, 7.1, 24.11], [0.87, 7.1, 24.11], [-0.12, 5.67, 21.61], [-1.11, 8.5, 21.72], [-2.13, 7.33, 19.11], [0.87, 6.98, 19.07], [1.86, 4.29, 29.16], [-3.13, 9.94, 29.15], [-4.12, 8.52, 26.59], [2.86, 5.7, 26.68], [1.87, 4.28, 24.11], [-3.12, 9.92, 24.11], [-4.12, 8.53, 21.49], [2.85, 5.68, 21.68], [1.84, 4.12, 19.08], [-3.22, 10.09, 19.06]], "relaxed_positions_A": [[-3.99, 9.88, 6.68], [-3.99, 7.05, 6.68], [-2.0, 8.47, 6.68], [-2.0, 5.64, 6.68], [-2.0, 7.05, 8.67], [-2.0, 9.88, 8.67], [-3.99, 5.64, 8.67], [-3.99, 8.47, 8.67], [-3.99, 9.88, 10.67], [-3.99, 7.05, 10.67], [-2.0, 8.47, 10.67], [-2.0, 5.64, 10.67], [-2.0, 7.06, 12.67], [-1.99, 9.88, 12.67], [-3.99, 5.64, 12.66], [-3.99, 8.47, 12.66], [-3.98, 9.87, 14.66], [-4.0, 7.05, 14.65], [-1.99, 8.46, 14.68], [-2.0, 5.63, 14.63], [-2.0, 6.99, 16.6], [-1.98, 9.88, 16.69], [-4.01, 5.67, 16.6], [-3.97, 8.44, 16.63], [0.0, 4.23, 6.68], [0.0, 1.41, 6.68], [2.0, 2.82, 6.68], [-5.99, 5.64, 6.68], [-5.99, 7.05, 8.67], [2.0, 4.23, 8.67], [0.0, 0.0, 8.67], [0.0, 2.82, 8.67], [0.0, 4.23, 10.67], [0.0, 1.41, 10.67], [-5.99, 8.47, 10.67], [-5.99, 5.64, 10.67], [-5.99, 7.05, 12.66], [2.0, 4.23, 12.66], [0.0, 0.0, 12.66], [0.0, 2.82, 12.66], [0.0, 4.24, 14.66], [0.0, 1.41, 14.67], [2.0, 2.82, 14.66], [-5.99, 5.64, 14.67], [-6.02, 7.08, 16.65], [2.02, 4.24, 16.59], [0.01, 0.0, 16.61], [-0.01, 2.87, 16.64], [-3.99, 4.23, 6.68], [0.0, 7.05, 6.68], [-2.0, 2.82, 6.68], [2.0, 5.64, 6.68], [2.0, 7.05, 8.67], [-2.0, 4.23, 8.67], [0.0, 5.64, 8.67], [0.0, 8.47, 8.67], [-3.99, 4.23, 10.67], [0.0, 7.05, 10.67], [-2.0, 2.82, 10.67], [2.0, 5.64, 10.67], [2.0, 7.06, 12.67], [-2.0, 4.23, 12.66], [0.0, 5.64, 12.66], [-0.0, 8.46, 12.67], [-4.0, 4.23, 14.67], [0.01, 7.04, 14.66], [-2.0, 2.82, 14.67], [2.0, 5.65, 14.65], [2.04, 7.03, 16.67], [-2.05, 4.26, 16.64], [0.02, 5.61, 16.64], [-0.02, 8.44, 16.64], [-4.15, 4.32, 29.24], [-1.16, 4.32, 29.23], [-2.16, 2.91, 26.67], [-3.15, 5.73, 26.76], [-4.15, 4.31, 24.19], [-1.15, 4.31, 24.19], [-2.11, 2.88, 21.58], [-3.11, 5.7, 21.61], [-4.13, 4.24, 19.07], [-1.14, 4.41, 19.11], [-0.16, 1.5, 29.24], [-5.15, 7.14, 29.23], [-6.15, 5.73, 26.67], [0.84, 2.9, 26.76], [-0.16, 1.49, 24.19], [-5.14, 7.13, 24.19], [-6.11, 5.68, 21.65], [0.87, 2.85, 21.64], [-0.14, 1.47, 19.07], [-5.06, 7.05, 19.13], [-2.16, 7.14, 29.24], [0.84, 7.14, 29.23], [-0.16, 5.73, 26.67], [-1.16, 8.55, 26.76], [-2.15, 7.13, 24.19], [0.84, 7.13, 24.19], [-0.12, 5.68, 21.65], [-1.1, 8.53, 21.66], [-2.09, 7.34, 19.1], [0.88, 7.0, 19.11], [1.83, 4.32, 29.24], [-3.15, 9.96, 29.23], [-4.15, 8.55, 26.67], [2.83, 5.73, 26.76], [1.84, 4.31, 24.19], [-3.15, 9.95, 24.19], [-4.11, 8.52, 21.59], [2.86, 5.69, 21.64], [1.79, 4.15, 19.11], [-3.22, 9.99, 19.12]], "largest_force_eV_per_A": 0.06}, "run_times": ["structure search with the learned potential PET-MAD and D3 (112 atoms): 112 s on 16 vCPUs (AMD EPYC).", "r²SCAN+rVV10 relaxation of a slab in our DFT code, 3 runs (40 to 112 atoms): 98 to 1,576 s each on 16 vCPUs (AMD EPYC, Intel Xeon).", "r²SCAN+rVV10 single point of a slab in our DFT code (112 atoms): 966 s on 60 vCPUs (Intel Xeon).", "r²SCAN+rVV10 single point of a slab in our DFT code, 2 runs (40 to 72 atoms): 43 to 263 s each on 16 vCPUs (Intel Xeon)."]}